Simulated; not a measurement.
{"formula": "Ta2Fe", "space_group": "P-3m1", "property": "relaxed structure and formation energy", "method": {"name": "r²SCAN", "program": "dft", "known_error": "On magnetic metals in our tests, it missed measured formation enthalpies by 0.08 eV per atom and volumes by 2% on average. Its competing phases and elements may have used any of our builds. Put on one zero, their energies agreed within 0.13 meV per atom in nine of ten, but about one magnetic run in fifty ended in another state."}, "notes": ["A learned potential took the relaxation's first steps, and DFT finished it. No distortion of lower symmetry was looked for, except any that an order of spins or orbitals brings, so the crystal may be unstable against one.", "The values with spin–orbit coupling rest on a further run, with no atom moved and the spins started along c. All the others leave it out.", "The hull is built from a list of measured and predicted phases of these elements, in the same method. Most of those were relaxed by a learned potential and then loosely by DFT, which in a few left the potential's cell as it was.", "In our tests the cohesive energies of 22 transition metals missed by 0.4 eV per atom on average, and a compound carries its elements' errors in proportion.", "The states at the Fermi level are averaged over about 0.1 eV.", "A label such as Ta1 counts that element's sites, in the structure's order.", "The formation energy is relative to bcc Ta and ferromagnetic bcc Fe.", "r²SCAN puts the magnetic metals Cr, Fe and Co too low in energy beside many of their compounds, so one that has been made can seem unstable, most of all where that element is among its competing phases. In our tests, the formation energies of CoSb, Co₂P, Zr₂Co, HfCo₂, FeGe, FeSi and Cr₃Si lay about 0.1 to 0.2 eV per atom above measured ones, but those of Pt's alloys with Cr or Fe (CrPt₃, FePt, FePt₃ and Fe₃Pt) lay about as far below.", "r²SCAN can give a metal moments that are too large, or that the real one lacks, and can choose the wrong order."], "caution": "Some of these results are doubtful; see the notes after them.", "values": {"formation_energy_eV_per_atom": 0.077, "energy_above_hull_meV_per_atom": 144, "cohesive_energy_eV_per_atom": 6.78, "band_gap_eV": 0.0, "states_at_fermi_level_per_eV_per_atom": 0.84, "unenhanced_sommerfeld_coefficient_mJ_per_K2_per_mol_of_atoms": 1.99, "density_g_per_cm3": 14.76, "volume_Å3_per_atom": 15.66, "magnetic_order": "antiferromagnetic", "kind_of_order_is_decided_in_this_method": true, "net_moment_μB_per_formula_unit": 0.0, "formation_energy_with_spin_orbit_eV_per_atom": 0.07, "band_gap_with_spin_orbit_eV": 0.0, "states_at_fermi_level_with_spin_orbit_per_eV_per_atom": 0.85, "dimensions_of_bonding": 3, "is_polar": false, "nearest_neighbours_Å": {"Ta–Fe": 2.69, "Ta–Ta": 2.72}, "neighbours": {"Ta1": "8 Ta (2 at 2.72 and 6 at 2.75 Å) and 6 Fe at 3.14 Å", "Ta2": "8 Ta (2 at 2.72 and 6 at 3.12 Å) and 6 Fe at 2.74 Å", "Ta3": "5 Fe (1 at 2.69, 3 at 2.70 and 1 at 2.76 Å) and 9 Ta (3 at 2.75, 3 at 3.12 and 3 at 3.22 Å)", "Fe": "11 Ta (8 at 2.69 to 2.76 and 3 at 3.14 Å) and 3 Fe at 3.18 Å"}, "lowest_mixture_of_other_formulas": [{"formula": "Ta7Fe6", "space_group": "R-3m", "share_of_atoms": 0.722, "formation_energy_eV_per_atom": -0.089, "structure_is_from": "the Materials Project"}, {"formula": "Ta", "space_group": "P-42_1m", "share_of_atoms": 0.278, "formation_energy_eV_per_atom": -0.01, "lies_below_the_elements_reference": true, "structure_is_from": "the Materials Project"}], "energy_above_that_mixture_meV_per_atom": 144}, "structure": {"cell": {"a": 4.462, "c": 5.45}, "sites": [["Ta", "1a", 0, 0, 0], ["Ta", "1b", 0, 0, 0.5], ["Ta", "2d", "1/3", "2/3", 0.1779], ["Fe", "2d", "1/3", "2/3", 0.6713]], "relaxed_in": "r²SCAN", "before_relaxation": {"source": "a guess, made by putting other elements into a known structure and scaling its cell", "space_group": "P-3m1", "cell": {"a": 4.372, "c": 5.355}, "sites": [["Ta", "1a", 0, 0, 0], ["Ta", "1b", 0, 0, 0.5], ["Ta", "2d", "1/3", "2/3", 0.1603], ["Fe", "2d", "1/3", "2/3", 0.6686]]}}, "notes_on_the_results": {"notes": ["Another structure of this formula, one built by analogy with a form of Ta₂Ni, in space group I4/mcm, lies 83 meV per atom below the crystal. That structure has a formation energy of −0.007 eV per atom and 15.7 Å³ per atom, and is listed with 6 atoms in its primitive cell. On its own mesh of k-points, that structure's gap is zero in r²SCAN.", "In its magnetic order, a distortion strains the crystal by up to 0.6% and shifts atoms by up to 0.02 Å, which is averaged out in the structure that is given."]}, "run_times": {"relaxation_and_ground_state": ["The learned potential PET-OMat, first guess at the structure, which DFT may not use (6 atoms): 6 s on 4 vCPUs (AMD EPYC).", "r²SCAN single point, 3 runs (6 atoms, spin-polarised): from 21 s (5×5×5 k-mesh) to 42 s (448 k-points, light settings) on 4 vCPUs (Intel Xeon), summing to 91 s.", "r²SCAN relaxation, 3 runs (spin-polarised): from 11 s (6 atoms, 525 k-points, 8 steps) to 16 s (12 atoms, 225 k-points, 6 steps) on 16 vCPUs, summing to 41 s.", "r²SCAN single point, 12 runs: from 7 s (6 atoms, 448 k-points, spin-polarised, light settings) to 39 s (12 atoms, 243 k-points, spin-polarised, light settings) on 4 vCPUs (Intel Xeon), summing to 3.8 min.", "r²SCAN single point, 8 runs (spin-polarised): from 6 s (12 atoms, 224 k-points, light settings) to 52 s (12 atoms, 576 k-points) on 16 vCPUs, summing to 2.0 min.", "r²SCAN single point with band energies (12 atoms, 576 k-points, bands at 296 k-points, spin-polarised): 31 s on 16 vCPUs (AMD EPYC).", "r²SCAN single point with density of states (12 atoms, 108 k-points, 864-point k-mesh for the density of states, spin-polarised): 11 s on 16 vCPUs (AMD EPYC).", "r²SCAN+SOC single point with density of states (12 atoms, 108 k-points, 864-point k-mesh for the density of states): 2.1 min on 16 vCPUs (Intel Xeon).", "Together these used 1.8 vCPU-hours."]}}